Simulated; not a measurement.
{"formula": "Ba3HfSn2O9", "space_group": "P-3m1", "property": "large polarons", "method": {"name": "r²SCAN, by Fröhlich's model and Feynman's solution of it, from the band masses, the Born charges and the vibrations at Γ", "program": "dft", "known_error": "In our tests on six simple semiconductors and halides, the electrons' coupling lay within 20% of the value that follows from measurements in five (listed by Devreese, arXiv:cond-mat/0004497) and was half of it in CuCl (whose measured phonon we took from memory), and holes, edges of d or f bands and compounds of Pb, Bi or Po weren't tested."}, "notes": ["Spin–orbit coupling is left out. Where an edge is made of the levels of Hf or Sn, other than s levels, it can change that carrier's mass severalfold, and the other values change with the mass.", "Masses are in electron masses, at the polar phonons' energy from each band edge, and α is the Fröhlich coupling. The model leaves out short-range forces, which can trap a carrier whatever its α.", "The remaining notes are on the crystal's structure and ground state.", "The gap in r²SCAN is typically 20 to 30% too narrow, by our tests."], "values": {"electron_frohlich_coupling": 1.62, "electron_polaron_binding_meV": 102, "electron_polaron_mass_m_e": 0.43, "hole_frohlich_coupling": 3.77, "hole_polaron_binding_meV": 246, "hole_polaron_mass_m_e": 4.6, "mean_longitudinal_polar_phonon_meV": 62}, "structure": {"cell": {"a": 5.862, "c": 7.181}, "sites": [["Ba", "1a", 0, 0, 0], ["Ba", "2d", "1/3", "2/3", 0.3303], ["Hf", "1b", 0, 0, 0.5], ["Sn", "2d", "1/3", "2/3", 0.833], ["O", "3e", 0.5, 0, 0], ["O", "6i", 0.1671, 0.8329, 0.6673]], "relaxed_in": "r²SCAN", "starting_structure": "a calculated one from the Alexandria database"}, "ground_state": {"method": "r²SCAN", "program": "dft", "energy_above_hull_meV_per_atom": 0, "magnetic_order": "none"}, "notes_on_the_results": {"notes": ["ε∞ is 4.24 and ε₀ is 20.9, and 1/ε∞ − 1/ε₀, as a mean over directions, is 0.188. The longitudinal polar modes that screen most lie between 50 and 87 meV.", "Electrons, at Γ: the conductivity mass is 0.32, and α uses ⟨√m⟩² = 0.32. Summed over the polar modes, α is 1.62, and with a mean phonon of 62 meV the length √(ħ/2mω) is 13.9 Å. The polaron is bound by 102 meV, and its mass is 0.43.", "Holes, at A: the conductivity mass is 1.9, and α uses ⟨√m⟩² = 1.7, over 3 bands. Summed over the polar modes, α is 3.77, and with a mean phonon of 62 meV the length √(ħ/2mω) is 5.9 Å. The polaron is bound by 246 meV, and its mass is 4.6. The bands' mixing, which is left out, would make the polaron heavier. By direction and band, the masses run from about 0.80 to 11 or more, so one mass stands for them only roughly. So heavy a carrier, with so short a length, may really be a small polaron, which this model doesn't describe. At 0.76 Å⁻¹ from this edge the band is still within 0.05 eV of it, where even the heaviest fitted mass would put it 0.21 eV away. So the band is flatter along that way than the model takes it to be, or has another valley there, and these carriers' values are rough."]}, "run_times": {"this_property": ["r²SCAN DFPT Γ-point phonons, permittivity and Born charges with their ground state (15 atoms, 4×4×4 k-mesh, further k-points of its own for the field's response): 38 s on 16 vCPUs (AMD EPYC).", "r²SCAN single point with band energies, 2 runs (15 atoms, 4×4×4 k-mesh, bands at 56 k-points): 19 to 20 s each on 4 vCPUs (AMD EPYC).", "Together these used 13 vCPU-minutes."]}}